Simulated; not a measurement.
{"formula": "Li3Co2GaO6", "space_group": "P-3m1", "property": "Bader charges", "method": {"name": "r²SCAN+U (U = 2.3 eV on Co), with Bader's analysis of the density", "program": "our DFT code", "known_error": "In our tests on over 100 crystals, our DFT code's and VASP's mean charges of an element differed by 0.01 e in the median, and by about 0.3 e at most, in perchlorates, where our DFT code's match a calculation with all the electrons."}, "notes": ["Sites are numbered by element in the order of the structure's list, and are given only where an element's atoms differ by 0.05 e or more.", "A Bader charge is not an oxidation state: in a salt it's usually smaller, and in an alloy it also counts how the atoms share the space.", "Our own script averages the atoms' charges, and gives any maximum of the density on a bond between two like atoms of a non-metal or metalloid to those atoms.", "The remaining notes are on the crystal's structure and ground state.", "In a compound of low-spin Fe, Co or Ni without moments, the gap in r²SCAN+U can be too wide as well as too narrow."], "structure": {"cell": {"a": 2.843, "c": 14.112}, "sites": [["Li", "1a", 0, 0, 0], ["Li", "2d", "1/3", "2/3", 0.3284], ["Co", "2d", "1/3", "2/3", 0.8358], ["Ga", "1b", 0, 0, 0.5], ["O", "2c", 0, 0, 0.2359], ["O", "2d", "1/3", "2/3", 0.0926], ["O", "2d", "1/3", "2/3", 0.5778]], "relaxed_in": "r²SCAN+U (U = 2.3 eV on Co)", "starting_structure": "a calculated one, made by putting other elements into a structure from the Materials Project or the Crystallography Open Database and relaxing it with the learned potential PET-OMat"}, "values": {"mean_charges_e": {"Li": 0.9, "Co": 1.47, "Ga": 1.97, "O": -1.27}, "charges_of_unlike_sites_e": {"O1": -1.19, "O2": -1.19, "O3": -1.43}, "mean_basin_volumes_Å3": {"Li": 2.9, "Co": 7.2, "Ga": 6.6, "O": 11.5}}, "ground_state": {"method": "r²SCAN+U", "program": "our DFT code", "energy_above_hull_meV_per_atom": 19, "magnetic_order": "none"}, "run_times": {"this_property": ["Our DFT code, r²SCAN+U single point with Bader charges (12 atoms, 441 k-points): 22 s on 4 vCPUs (Intel Xeon)."]}}